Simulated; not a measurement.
{"formula": "CaY4", "space_group": "I4/m", "property": "magnetic ground state among collinear orders", "method": {"name": "r²SCAN", "program": "dft", "known_error": "On metals with no moment on V to Ni or in an f shell in our tests, it told rightly whether a magnet has a net moment or is an antiferromagnet in 4 of 7, gave moments to 7 of 18 that have no magnetic order, and made weak magnets' moments several times too large. Its competing phases and elements may have used any of our builds. Put on one zero, their energies agreed within 0.13 meV per atom in nine of ten, but about one magnetic run in fifty ended in another state."}, "notes": ["The moments are spins alone, and a site's is that within a sphere whose radius is about 0.4 of its atom's shortest bond.", "r²SCAN can give a metal moments that are too large, or that the real one lacks, and can choose the wrong order."], "caution": "Some of these results are doubtful; see the notes after them.", "structure": {"cell": {"a": 8.046, "c": 5.416}, "sites": [["Ca", "2a", 0, 0, 0], ["Y", "8h", 0.1925, 0.4015, 0]], "relaxed_in": "r²SCAN", "starting_structure": "a calculated one from the Alexandria database"}, "values": {"magnetic_order": "antiferromagnetic", "kind_of_order_is_decided_in_this_method": true, "net_moment_μB_per_formula_unit": 0.0, "site_moments_μB": {"Y": [0.35, -0.35]}, "list_of_orders": [{"order": "the ground state's order (spins opposed in none of the Y–Y pairs at 3.53 Å and all at 3.72 Å)", "energy_meV_per_magnetic_atom": -7.0}, {"order": "parallel spins (0.2 μB on Ca and 0.2 μB on Y)", "energy_meV_per_magnetic_atom": 0}, {"order": "spins opposed in all of the Y–Y pairs at 3.53 Å and 1/4 at 3.72 Å", "energy_meV_per_magnetic_atom": 14.1}]}, "ground_state": {"method": "r²SCAN", "program": "dft", "energy_above_hull_meV_per_atom": 119}, "notes_on_the_results": {"notes": ["By their coarse meshes of k-points, the list's energies can be several meV off.", "Spins are parallel out to 3.66 Å, and opposed in all of the Y–Y pairs at 3.67 Å and in all at 3.76 Å.", "This is the lowest state found from nine collinear starts. The list's distances and energies, per Y, are from rougher runs with fewer k-points, on the structure relaxed from parallel spins. With the two compared states relaxed and with the full k-points, this state lies 10.4 meV per Y below parallel spins. The list leaves out further states, from +18.2 up."]}}